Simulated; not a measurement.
{"formula": "Sc3In3TiS8", "space_group": "R-3m", "property": "Bader charges", "method": {"name": "r²SCAN, with Bader's analysis of the density", "program": "our DFT code", "known_error": "In our tests on over 100 crystals, our DFT code's and VASP's mean charges of an element differed by 0.01 e in the median, and by about 0.3 e at most, in perchlorates, where our DFT code's match a calculation with all the electrons."}, "notes": ["Sites are numbered by element in the order of the structure's list, and are given only where an element's atoms differ by 0.05 e or more.", "A Bader charge is not an oxidation state: in a salt it's usually smaller, and in an alloy it also counts how the atoms share the space.", "Our own script averages the atoms' charges, and gives any maximum of the density on a bond between two like atoms of a non-metal or metalloid to those atoms.", "Electrons between the atoms, as in an electride, count as an atom's unless the density has a maximum there."], "caution": "The crystal's structure or ground state is in some doubt; see the notes after the results.", "values": {"mean_charges_e": {"Sc": 1.85, "In": 0.76, "Ti": 1.88, "S": -1.21}, "charges_of_unlike_sites_e": {"S1": -1.28, "S2": -1.19}, "mean_basin_volumes_Å3": {"Sc": 10.1, "In": 26.3, "Ti": 9.1, "S": 27.7}}, "structure": {"cell": {"a": 7.357, "c": 22.138}, "sites": [["Sc", "9d", 0.5, 0, 0.5], ["In", "9e", 0.5, 0, 0], ["Ti", "3b", 0, 0, 0.5], ["S", "6c", 0, 0, 0.2313], ["S", "18h", 0.1592, 0.8408, 0.5638]], "relaxed_in": "r²SCAN", "starting_structure": "a calculated one from the Alexandria database"}, "ground_state": {"method": "r²SCAN", "program": "our DFT code", "energy_above_hull_meV_per_atom": 56, "magnetic_order": "none"}, "notes_on_the_results": {"notes": ["The remaining notes are on the crystal's structure and ground state.", "The ground state's bands, in r²SCAN, touch or overlap only slightly, and that functional can close a real gap."]}, "run_times": {"this_property": ["Our DFT code, r²SCAN single point with Bader charges (15 atoms, 320 k-points): 11 s on 16 vCPUs (AMD EPYC)."]}}